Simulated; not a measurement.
{"formula": "CoMn2Ti2S8", "space_group": "C2/m", "property": "band gap", "method": {"name": "HSE06, without phonons or spin–orbit coupling", "program": "dft", "known_error": "In our tests HSE06 and r²SCAN disagreed on which magnets are half-metals, as on Co₂MnSi and Co₂FeSi, and we have no test of one spin's gap against measurement."}, "notes": ["HSE06 exaggerates a metal's splitting of the spins, and can make a half-metal of one that really has no such gap, or no moments.", "The calculation keeps the crystal's symmetry, so it could miss a gap that needs orbitals or charges to order, or atoms to pair.", "The remaining notes are on the crystal's structure and ground state.", "Without a U, r²SCAN can turn an insulating sulfide or selenide with moments into a metal, as r²SCAN did GaV₄S₈ in our tests, though most such metals had no gap in HSE06 either.", "r²SCAN can give a metal moments that are too large, or that the real one lacks, and can choose the wrong order."], "structure": {"cell": {"a": 11.128, "b": 6.912, "c": 8.027, "beta": 132.24}, "sites": [["Co", "2a", 0, 0, 0], ["Mn", "4h", 0, 0.2607, 0.5], ["Ti", "4i", 0.2623, 0, 0.0162], ["S", "4i", 0.0261, 0, 0.3254], ["S", "4i", 0.4578, 0, 0.6681], ["S", "8j", 0.2067, 0.2447, 0.17]], "relaxed_in": "r²SCAN", "starting_structure": "a calculated one, made by putting other elements into a structure from the Materials Project or the Crystallography Open Database and relaxing it with the learned potential PET-OMat"}, "values": {"band_gap_eV": 0.0}, "ground_state": {"method": "r²SCAN", "program": "dft", "energy_above_hull_meV_per_atom": 60, "band_gap_eV": 0.0, "magnetic_order": "ferromagnetic"}, "notes_on_the_results": {"notes": ["It is a half-metal in HSE06: the minority spin has a gap of 1.21 eV, with the Fermi level about 0.6 eV above the gap's lower edge.", "In r²SCAN it is a half-metal too."]}, "run_times": {"this_property": ["HSE06 single point with band energies, 2 runs (13 atoms, 4×4×4 k-mesh, bands at 11 k-points, spin-polarised): 7.0 to 7.8 min each on 16 vCPUs (AMD EPYC).", "PBEsol+U single point, 2 runs (13 atoms, 16 k-points, spin-polarised): 10 to 12 s each on 4 vCPUs (AMD EPYC).", "PBEsol+U search for the lowest filling of the orbitals (13 atoms, 16 k-points, spin-polarised, light settings): 23 s on 4 vCPUs (AMD EPYC).", "Together these used 4.0 vCPU-hours."]}}